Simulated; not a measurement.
{"formula": "Fe2O(PO4)", "space_group": "Pnma", "property": "Bader charges", "method": {"name": "r²SCAN+U (U = 2.5 eV on Fe), with Bader's analysis of the density", "program": "our DFT code", "known_error": "In our tests on over 100 crystals, our DFT code's and VASP's mean charges of an element differed by 0.01 e in the median, and by about 0.3 e at most, in perchlorates, where our DFT code's match a calculation with all the electrons."}, "notes": ["Sites are numbered by element in the order of the structure's list, and are given only where an element's atoms differ by 0.05 e or more.", "A Bader charge is not an oxidation state: in a salt it's usually smaller, and in an alloy it also counts how the atoms share the space.", "Our own script averages the atoms' charges, and gives any maximum of the density on a bond between two like atoms of a non-metal or metalloid to those atoms.", "The remaining notes are on the crystal's structure and ground state.", "In our tests on oxides, the gap in r²SCAN with a U missed measured ones by 0.5 eV on average, and was about as often too wide as too narrow.", "r²SCAN+U can choose the wrong magnetic order, or give one to a crystal that really has none."], "values": {"mean_charges_e": {"Fe": 1.75, "P": 3.9, "O": -1.48}, "charges_of_unlike_sites_e": {"Fe1": 1.52, "Fe2": 1.97, "O1": -1.5, "O2": -1.55, "O3": -1.29, "O4": -1.52}, "mean_basin_volumes_Å3": {"Fe": 8.9, "P": 2.7, "O": 13.8}}, "structure": {"cell": {"a": 7.473, "b": 6.427, "c": 7.461}, "sites": [["Fe", "4a", 0, 0, 0], ["Fe", "4c", 0.1612, 0.25, 0.2883], ["P", "4c", 0.3782, 0.25, 0.8726], ["O", "4c", 0.0509, 0.25, 0.5211], ["O", "4c", 0.213, 0.25, 0.9983], ["O", "4c", 0.4019, 0.25, 0.3629], ["O", "8d", 0.1328, 0.5583, 0.249]], "relaxed_in": "r²SCAN+U (U = 2.5 eV on Fe)", "starting_structure": "a calculated one from the Open Quantum Materials Database"}, "ground_state": {"method": "r²SCAN+U", "program": "our DFT code", "energy_above_hull_meV_per_atom": 1, "magnetic_order": "antiferromagnetic"}, "run_times": {"this_property": ["Our DFT code, r²SCAN+U single point with Bader charges (32 atoms, 120 k-points, spin-polarised): 1.7 min on 16 vCPUs (AMD EPYC)."]}}